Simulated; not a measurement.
{"film": "amorphous InGaZnO₄ of low density (5.24 g/cm³)", "defect": "an oxygen vacancy", "method": "Plane-wave PAW DFT in VASP 6.6.1, with the potentials In_d, Ga_d_GW, Zn, O and H, at 450 eV, in a periodic amorphous cell of about 72 metal atoms, made self-consistent at the one k-point (¼, ¼, ¼). Each run begins with a rough one in PBEsol, which in a charged cell gives a BRMIX warning, as it starts from neutral atoms. Every run is a single point at a structure that r²SCAN relaxed in our DFT code, in a cell that a learned potential had quenched. A defect's structure is a minimum from a search about one site. It needn't be the lowest there, nor its charge the stable one. The cell has one defect for about 100 O, and a uniform background cancels any charge. Its O are matched to the perfect film's by the least movement, which also names any vacant site, and a distance from the defect is from the nearest of that site and its H. The O K edge is the absorption of X-rays by one O's 1s electron, in the dipole approximation, as the mean of three polarisations. The cell is made self-consistent, without spin, with a whole 1s electron or half of one taken from that O and from the cell, in the meta-GGA r²SCAN or LAK. With that density held, the empty levels are found at four special k-points. A line's energy is its level, plus the cost in total energy of the whole hole in the same functional, plus one constant for each method, which puts crystalline ZnO's highest peak at 537.6 eV, the median of seven published spectra, which span 1.1 eV. Lines are Gaussians, 1 eV wide at half height, and there are no vibrations or excitations of a second electron. Everything is for 528 to 548 eV. The edge is where the cross-section first reaches 0.25 Mb, the mean energy is weighted by it, and a peak is a maximum that stands out by 3% of the highest. An initial-state shift is the depth of r²SCAN's 1s level with no hole, less the mean in the perfect cell. For that, the levels of the half of the atoms that lie furthest from the defect are aligned with the perfect cell's. The O is the hydroxyl's, or at a vacancy the one within 4 Å whose level the vacancy changes most, up or down. It's compared with the O at the same site of the perfect film. A film's spectrum would be the mean over all its O. The initial-state shifts aren't corrected for the charged defect's periodic images or background. In, Ga and Zn count as bonded to O within 2.65, 2.35 and 2.5 Å, and to H within 2.45, 2.2 and 2.25, and H to O within 1.3.", "film's_making": "The film is modelled by 8 cubic, periodic and stoichiometric cells of 168 atoms, with no surface and no hydrogen of their own. A learned potential cooled each from a melt, at 10 K/ps from 1,900 to 700 K, in a swollen box that it then released, which left it less dense, with wider voids. r²SCAN relaxed the cells to zero pressure, though a cube keeps a shear stress of about 1 GPa, and aged them: it put a vacancy (neutral, and +2) or a proton at each O, or a hydride beside each metal atom, relaxed, undid that and relaxed again, and kept any form that was over 0.04 eV lower with no O–O or metal–metal bond. A wider search can still find lower ones. A sputtered or ALD film isn't made so, and its structure may differ.", "known_errors": "At three sites in r²SCAN with a whole hole, a 3×3×3 mesh in place of the four k-points changed the cross-section by 1% on average, and moved the edge and peaks by at most 0.1 eV, though a faint peak can come or go. No larger cell was tried, and no second code has repeated a spectrum.", "lab_check": "Six measured peaks of crystalline β-Ga₂O₃, In₂O₃ and Mg(OH)₂ were compared with our nearest ones. On the scale that we had fixed beforehand, from the highest peaks of ZnO and MgO, r²SCAN's with a whole hole were 1.0 eV off on average, or 30% of the peaks' spacing, which misses our bar of 15%. That matched different peaks of MgO, so after seeing the spectra we set the scale here on ZnO alone. On it the miss is 0.5 eV (15%) with a whole hole in either functional, which is no fresh test. Half a hole does as well on the oxides, but gives no separate first peak in the hydroxide. The heights weren't checked, and we found no measured spectrum of a film like these or of a defect.", "series": "O K edges: oxygen vacancies in amorphous InGaZnO₄ of low density (5.24 g/cm³)", "cell": {"name": "cell 3, site 156", "atoms_with_no_defect": "In24 Ga24 Zn24 O96", "side_Å": 13.47, "film's_density_g/cm³": 5.24}, "charge": "+2", "metals_about_the_vacant_site_in_the_perfect_film": "Ga2Zn", "atoms_within_4_Å_of_the_defect_or_described_below,_by_their_numbers_in_this_cell,_xyz_in_Å": "the vacant site: 0.00 0.00 0.00; Zn 61: 0.47 -0.11 1.60; O 127: 0.96 -1.66 0.37; O 103: -1.50 0.72 1.81; O 152: 2.11 1.06 1.04; Ga 31: 1.65 -1.59 -1.33; Ga 27: -2.62 0.80 0.32; O 120: -2.02 1.87 -1.03; O 76: -2.81 -0.89 -0.40; O 73: 0.20 -1.96 -2.39; O 92: 2.91 -0.29 -1.68; Ga 40: 2.20 2.84 0.59; O 77: 1.24 0.03 3.42; Ga 45: 0.95 -3.33 1.22; O 160: 0.62 3.66 0.47; O 150: 0.33 -2.59 2.78; In 18: -0.88 3.61 -0.97", "about_this_form": ["The film doesn't go back once this defect is undone, so its changes include a lasting rearrangement."], "O": "atom 103", "is": "the most changed O within 4 Å", "neighbours_(and_how_many_O_each_metal_has)": "Ga at 1.87 Å (4 O), In at 2.06 Å (4 O), Zn at 2.14 Å (4 O)", "from_the_defect_Å": 2.46, "in_the_perfect_film": "Ga at 1.88 Å (4 O), In at 1.99 Å (4 O), Zn at 2.01 Å (4 O)", "moved_from_there_Å": 0.33, "initial-state_shift_in_r²SCAN_eV": 1.15, "of_which_the_change_from_the_perfect_film_eV": 0.52, "absorption_in_the_perfect_film": {"cross-section_in_Mb_at_every_0.5_eV_from_528_eV": {"r²SCAN, whole hole": "0.00 0.00 0.00 0.00 0.02 0.14 0.37 0.29 0.20 0.33 0.55 0.77 0.95 0.95 0.98 1.05 0.99 0.82 0.66 0.51 0.41 0.40 0.38 0.40 0.43 0.43 0.44 0.45 0.44 0.43 0.46 0.49 0.47 0.43 0.39 0.41 0.45 0.45 0.47 0.49 0.49", "r²SCAN, half a hole": "0.00 0.00 0.00 0.00 0.02 0.12 0.30 0.34 0.36 0.41 0.46 0.59 0.75 0.87 1.06 1.27 1.27 1.08 0.91 0.70 0.59 0.51 0.47 0.48 0.49 0.52 0.54 0.54 0.53 0.56 0.57 0.56 0.52 0.47 0.47 0.48 0.47 0.49 0.53 0.56 0.54", "LAK, whole hole": "0.00 0.00 0.00 0.00 0.05 0.25 0.36 0.20 0.21 0.43 0.70 0.86 0.89 0.87 0.96 1.04 0.95 0.74 0.55 0.41 0.37 0.38 0.36 0.39 0.42 0.40 0.41 0.44 0.44 0.43 0.46 0.46 0.44 0.41 0.40 0.44 0.46 0.46 0.47 0.48 0.47"}, "peaks_in_eV_(and_Mb)": {"r²SCAN, whole hole": "531.1 (0.38), 535.6 (1.05), 543.5 (0.49)", "r²SCAN, half a hole": "535.7 (1.31), 542.9 (0.57)", "LAK, whole hole": "530.9 (0.37), 535.5 (1.04), 543.2 (0.46)"}, "edge_eV": {"r²SCAN, whole hole": 530.71, "r²SCAN, half a hole": 530.83, "LAK, whole hole": 530.49}, "mean_energy_eV": {"r²SCAN, whole hole": 538.73, "r²SCAN, half a hole": 538.91, "LAK, whole hole": 538.63}}, "absorption_with_the_defect": {"cross-section_in_Mb_at_every_0.5_eV_from_528_eV": {"r²SCAN, whole hole": "0.00 0.00 0.00 0.00 0.02 0.15 0.37 0.27 0.26 0.58 0.98 1.21 1.19 0.97 0.87 0.81 0.73 0.74 0.64 0.51 0.42 0.38 0.39 0.37 0.33 0.30 0.32 0.36 0.39 0.41 0.42 0.41 0.40 0.35 0.32 0.33 0.37 0.44 0.47 0.48 0.50", "r²SCAN, half a hole": "0.00 0.00 0.00 0.00 0.01 0.13 0.34 0.36 0.37 0.50 0.70 1.00 1.20 1.20 1.26 1.10 1.00 0.99 0.86 0.69 0.55 0.53 0.53 0.47 0.39 0.38 0.41 0.45 0.47 0.49 0.50 0.49 0.43 0.38 0.36 0.37 0.42 0.45 0.47 0.51 0.55", "LAK, whole hole": "0.00 0.00 0.00 0.00 0.04 0.24 0.34 0.19 0.33 0.76 1.16 1.23 1.06 0.91 0.84 0.72 0.70 0.70 0.59 0.48 0.38 0.36 0.36 0.34 0.31 0.29 0.31 0.35 0.38 0.40 0.41 0.39 0.36 0.35 0.33 0.34 0.39 0.45 0.47 0.48 0.49"}, "peaks_in_eV_(and_Mb)": {"r²SCAN, whole hole": "531.1 (0.38), 533.7 (1.23), 543.0 (0.43)", "r²SCAN, half a hole": "534.9 (1.26), 542.9 (0.50)", "LAK, whole hole": "530.9 (0.35), 533.3 (1.24), 542.9 (0.41)"}, "edge_eV": {"r²SCAN, whole hole": 530.7, "r²SCAN, half a hole": 530.76, "LAK, whole hole": 530.53}, "mean_energy_eV": {"r²SCAN, whole hole": 538.18, "r²SCAN, half a hole": 538.27, "LAK, whole hole": 538.09}}, "change_from_the_perfect_film_eV": {"edge": {"r²SCAN, whole hole": -0.01, "r²SCAN, half a hole": -0.07, "LAK, whole hole": 0.04}, "mean energy": {"r²SCAN, whole hole": -0.55, "r²SCAN, half a hole": -0.64, "LAK, whole hole": -0.54}}, "run_times": ["r²SCAN ground state, with core levels and field gradients, in VASP, 2 runs (167 to 168 atoms): 690 to 925 s each on 16 vCPUs (AMD EPYC, Intel Xeon).", "r²SCAN single point with a core hole, and its absorption at that density, in VASP, 2 runs (167 to 168 atoms): 1,877 to 3,876 s each on 16 vCPUs (AMD EPYC, Intel Xeon).", "r²SCAN single point with half a core hole, and its absorption at that density, in VASP, 2 runs (167 to 168 atoms): 2,912 to 3,283 s each on 16 vCPUs (AMD EPYC, Intel Xeon).", "LAK single point with a core hole, and its absorption at that density, in VASP, 2 runs (167 to 168 atoms): 3,123 to 3,665 s each on 16 vCPUs (AMD EPYC, Intel Xeon).", "LAK ground state, with core levels and field gradients, in VASP, 2 runs (167 to 168 atoms): 799 to 982 s each on 16 vCPUs (AMD EPYC)."]}